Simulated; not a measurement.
{"formula": "Ag2ZnI4", "space_group": "I-42m", "property": "band gap", "method": {"name": "HSE06, without phonons or spin–orbit coupling, but for the values that name the coupling", "program": "dft", "known_error": "In our tests on 80 compounds of Cu or Ag, HSE06 missed the measured gap by 0.35 eV on average, and was usually too narrow."}, "notes": ["The change that spin–orbit coupling makes to the gap is from HSE06 made self-consistent with it."], "values": {"band_gap_eV": 3.18, "gap_type": "direct", "valence_top_at": "Γ", "conduction_bottom_at": "Γ", "least_direct_gap_eV": 3.18, "band_gap_with_spin_orbit_eV": 2.87, "least_direct_gap_with_spin_orbit_eV": 2.87}, "structure": {"cell": {"a": 6.363, "c": 12.181}, "sites": [["Ag", "4d", 0, 0.5, 0.25], ["Zn", "2a", 0, 0, 0], ["I", "8i", 0.2496, 0.2496, 0.111]], "relaxed_in": "r²SCAN+rVV10", "starting_structure": "a calculated one from the Alexandria database"}, "ground_state": {"method": "r²SCAN+rVV10", "program": "dft", "energy_above_hull_meV_per_atom": 10, "band_gap_eV": 2.48, "band_gap_with_spin_orbit_eV": 2.24, "magnetic_order": "none"}, "notes_on_the_results": {"notes": ["The remaining notes are on the crystal's structure and ground state.", "Another structure of this formula, one built by analogy with a form of Ag₂HgI₄, in space group I-4, lies 7 meV per atom below the crystal."]}, "run_times": {"this_property": ["HSE06 single point with band energies (7 atoms, 75 k-points, bands at 2 k-points): 23 s on 16 vCPUs (Intel Xeon).", "HSE06 single point (7 atoms, 16 k-points): 8 s on 16 vCPUs (Intel Xeon).", "HSE06+SOC single point (7 atoms, 16 k-points): 50 s on 16 vCPUs (Intel Xeon).", "Together these used 22 vCPU-minutes."]}}